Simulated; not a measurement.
{"series": "dissociative adsorption, as the crystal changes (reaction: SiH₂Cl₂(g) → SiH₂Cl* + Cl*; face: (10-10); cover of the other sites: none; site: two bonded surface atoms)", "what_changes": "the crystal", "about": "These values are gathered from the members' own records, and the series may have further members that aren't given here. A pair of members is compared in the methods that have both. The methods disagree on it if two put it in opposite orders, each by more than any stated margin, and it's otherwise too close to tell if one is within that margin. Signs are counted likewise. A percentage is null where the mean size is within the margin. Agreement between methods doesn't show that they're right.", "quantities": [{"quantity": "the largest rise on the whole way from the reactants to the products, any desorption included, in eV", "methods_and_checks": ["Plane-wave PAW DFT on slabs in the DFT code, with no zero-point terms. A learned potential proposed the structures, r²SCAN+rVV10 converged them, and any other method is a single point on those. This sort of step missed our check against measurements. Against 3 measured activation energies of hydrides' and HCl's sticking on Si(001) and Ge(001), with zero-point terms added and the lowest of our mechanisms for each, r²SCAN+rVV10 was off by 0.33 eV on average (98% of their mean size), and too low in each. On the same structures the error was 0.26 eV (77%) in HSE06-D3(BJ), 0.21 eV (62%) in rev-vdW-DF2, 0.19 eV (57%) in RPBE. An apparent activation energy of sticking is only a rough measure of the saddle's energy from the gas. RPBE has no dispersion term, so can put a state that dispersion binds, as it does a large adsorbed molecule, far too high. The methods' agreement is therefore also counted without it."], "members": [{"member": "GaN, at two bonded surface atoms (bare Ga and bare N)", "note": "No saddle was found. Its own record lists a doubt.", "r²SCAN+rVV10": 0.0}, {"member": "InN, at two bonded surface atoms (bare In and bare N)", "note": "No saddle was found. Its own record lists a doubt.", "r²SCAN+rVV10": 0.0}]}, {"quantity": "the reaction energy, in eV", "methods_and_checks": ["Plane-wave PAW DFT on slabs in the DFT code, with no zero-point terms. A learned potential proposed the structures, r²SCAN+rVV10 converged them, and any other method is a single point on those. This sort of step missed our check against measurements. Against 3 measured activation energies of hydrides' and HCl's sticking on Si(001) and Ge(001), with zero-point terms added and the lowest of our mechanisms for each, r²SCAN+rVV10 was off by 0.33 eV on average (98% of their mean size), and too low in each. On the same structures the error was 0.26 eV (77%) in HSE06-D3(BJ), 0.21 eV (62%) in rev-vdW-DF2, 0.19 eV (57%) in RPBE. An apparent activation energy of sticking is only a rough measure of the saddle's energy from the gas. RPBE has no dispersion term, so can put a state that dispersion binds, as it does a large adsorbed molecule, far too high. The methods' agreement is therefore also counted without it."], "members": [{"member": "GaN, at two bonded surface atoms (bare Ga and bare N)", "note": "Its own record lists a doubt.", "r²SCAN+rVV10": -3.29, "HSE06-D3(BJ)": -3.55, "rev-vdW-DF2": -2.94, "RPBE": -1.92, "ωB97M-V": -3.44}, {"member": "InN, at two bonded surface atoms (bare In and bare N)", "note": "Its own record lists a doubt.", "r²SCAN+rVV10": -3.54, "HSE06-D3(BJ)": -3.79, "rev-vdW-DF2": -3.1, "RPBE": -2.23}], "agreement": {"margin": 0.03, "all methods but RPBE": {"on_each_member's_sign": {"agree": 2, "disagree": 0}, "on_each_pair's_order": {"agree": 1, "disagree": 0}}, "all methods": {"on_each_member's_sign": {"agree": 2, "disagree": 0}, "on_each_pair's_order": {"agree": 1, "disagree": 0}}, "HSE06-D3(BJ) against r²SCAN+rVV10": {"on_each_member's_sign": {"agree": 2, "disagree": 0}, "on_each_pair's_order": {"agree": 1, "disagree": 0}, "mean_difference": -0.255, "mean_absolute_difference_as_percent_of_the_mean_size": 7.5, "mean_absolute_difference_in_changes_between_members_as_percent_of_their_mean_size": 4.0}, "rev-vdW-DF2 against r²SCAN+rVV10": {"on_each_member's_sign": {"agree": 2, "disagree": 0}, "on_each_pair's_order": {"agree": 1, "disagree": 0}, "mean_difference": 0.395, "mean_absolute_difference_as_percent_of_the_mean_size": 11.6, "mean_absolute_difference_in_changes_between_members_as_percent_of_their_mean_size": 36.0}, "RPBE against r²SCAN+rVV10": {"on_each_member's_sign": {"agree": 2, "disagree": 0}, "on_each_pair's_order": {"agree": 1, "disagree": 0}, "mean_difference": 1.34, "mean_absolute_difference_as_percent_of_the_mean_size": 39.2, "mean_absolute_difference_in_changes_between_members_as_percent_of_their_mean_size": 24.0}}}]}